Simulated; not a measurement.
{"formula": "C14H12CdO8S", "space_group": "P2/c", "property": "effective masses", "method": {"name": "r²SCAN+rVV10 without spin–orbit coupling or phonons, as the bare bands' conductivity masses, averaged over each edge's carriers at 300 K", "program": "The DFT code and BoltzTraP2 26.3.1"}, "notes": ["A carrier's mass is the harmonic mean over directions.", "The distance to the next band is the least at one k-point, among the states within 0.1 eV of the edge.", "A density-of-states mass gives the effective density of states at 300 K, and can lie under the conductivity mass where a band isn't parabolic.", "Values are capped at 50 mₑ. A heavier mass is only rough, and the interpolation's noise can make it far too light.", "Coordinates of k are in the reciprocal axes of the conventional cell.", "The remaining notes are on the crystal's structure and ground state.", "The gap in r²SCAN+rVV10 is typically 20 to 30% too narrow, by our tests."], "caution": "Some of these results are doubtful; see the notes after them.", "values": {"electron_mass_mₑ": 6.0, "electron_masses_by_direction_mₑ": {"along b": 4.4, "at 18° from the normal to the bc plane": 6.1, "at 18° from c": 9.5}, "electron_density_of_states_mass_mₑ": 4.2, "effective_density_of_conduction_states_at_300_K_per_cm3": 2.1e+20, "conduction_bottom_at": "zone-boundary point k = (0, 0.5, 0)", "distance_to_the_next_conduction_band_eV": 0.0, "hole_mass_mₑ": 13, "hole_masses_by_direction_mₑ": {"along b": 4.7, "at 14° from the normal to the bc plane": "over 50", "at 14° from c": "over 50"}, "hole_density_of_states_mass_mₑ": 12, "effective_density_of_valence_states_at_300_K_per_cm3": 1e+21, "valence_top_at": "zone-boundary point k = (0.5, 0.5, 0)", "distance_to_the_next_valence_band_eV": 0.0}, "structure": {"cell": {"a": 12.957, "b": 5.191, "c": 12.046, "beta": 116.84}, "sites": [["Cd", "2e", 0, 0.0338, 0.25], ["H", "4g", 0.0828, 0.2565, 0.5983], ["H", "4g", 0.1151, 0.4078, 0.7263], ["H", "4g", 0.1329, 0.3171, 0.1008], ["H", "4g", 0.2808, 0.0048, 0.2373], ["H", "4g", 0.3386, 0.48, 0.9123], ["H", "4g", 0.486, 0.1703, 0.0474], ["C", "4g", 0.1451, 0.3767, 0.423], ["C", "4g", 0.2115, 0.2888, 0.0917], ["C", "4g", 0.2287, 0.4241, 0.0013], ["C", "4g", 0.2933, 0.1118, 0.1671], ["C", "4g", 0.3264, 0.3768, 0.9835], ["C", "4g", 0.3913, 0.0716, 0.1499], ["C", "4g", 0.4086, 0.2015, 0.0587], ["O", "4g", 0.0863, 0.2446, 0.682], ["O", "4g", 0.0778, 0.2643, 0.4567], ["O", "4g", 0.1447, 0.3223, 0.3194], ["O", "4g", 0.4539, 0.2813, 0.8216], ["S", "2f", 0.5, 0.8574, 0.25]], "relaxed_in": "r²SCAN+rVV10", "starting_structure": "a measured one from the Crystallography Open Database"}, "ground_state": {"method": "r²SCAN+rVV10", "program": "dft", "energy_above_hull_meV_per_atom": 198, "magnetic_order": "none"}, "notes_on_the_results": {"notes": ["The valence band comes within 0.02 eV of its top at the zone-boundary point k = (0, 0.5, 0) too.", "Holes, whose edge lies at the zone-boundary point k = (0.5, 0.5, 0): 4.66 mₑ along b, 86 at 14° from the normal to the bc plane and 190 at 14° from c, with a harmonic mean of 13.0. Their band comes within 0.02 eV of that edge at the zone-boundary point k = (0, 0.5, 0), where the gap counts as direct. Their density-of-states mass, with all bands and valleys, is 12.0 mₑ. At the edge's own wavevector, the next band lies 0.01 eV lower. Among the states within 0.1 eV of the edge, that vertical distance falls to zero.", "The remaining notes are on the crystal's structure and ground state.", "Its volume ends 6% smaller than in the measured structure from which it began. The calculation leaves out thermal and zero-point expansion."], "on_the_method": {"known_error": "We have no test on bands as narrow as its electrons' and holes', whose masses depend strongly on the functional, and whose real carriers often hop as small polarons."}}, "run_times": {"this_property": ["r²SCAN+rVV10 single point with band energies, 6 runs (72 atoms, 16 k-points): from 12 s (bands at 1 k-point) to 1.8 min (bands at 320 k-points) on 16 vCPUs (AMD EPYC), summing to 4.7 min.", "BoltzTraP2, band interpolation and Boltzmann transport (72 atoms, 11 bands, 97 irreducible k-points): 3 s on 4 vCPUs (AMD EPYC).", "Together these used 76 vCPU-minutes."]}}